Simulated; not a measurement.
{"material": "amorphous SiO₂/largely crystalline HfO₂ with an oxide layer of 75% Dy and 25% La", "family": "dipole layers between amorphous silica and largely crystalline hafnia", "design": {"dopant": "La", "codopant": "Dy", "share": 75}, "added_cations_1e14_per_cm2": {"Dy": 5.44, "La": 1.81}, "method": "Learned potentials made this structure. NEP89 quenched the two films, and PET-MAD relaxed them, and then, with every mass set to 25 u, melted the middle of the stack at 5000 K, held it at 3200 K for 4.5 ps, cooled it to 1400 K in 9 ps and then to 100 K, and relaxed it. r²SCAN in our DFT code at 500 eV (PAW, Γ point, dipole correction) then relaxed it for up to 12 steps, towards 0.12 eV/Å. Atoms tagged 0 stayed where the potentials put them, and those tagged 2 moved as one body. The undoped stacks' and crystalline oxides' values were calculated beforehand in our DFT code, with the same PAW files. A threshold shift is the vacuum step of a blank, which is the same stack with a layer of HfO₂, less this stack's. The learned potential is poor for open 4f shells, so it melted Y in place of Dy, and only the DFT relaxation tells the two apart. There Dy is trivalent, with its 4f electrons held in the core, so their levels are left out of the gap.", "check_against_measurements": "This method missed its check: for six elements, differences between mean shifts were 0.32 V off, where 0.25 was allowed and predicting no change gives 0.44. That supports a large change's direction, and not its size. The other quantities are unchecked. Measured with Dy alone, in other stacks: about −0.25 V from a 1 nm cap, of which an unknown share reached the interface (Van Elshocht et al., Journal of Vacuum Science and Technology B 27, 209, 2009).", "limits": "There is no silicon channel, gate metal or fixed charge, and the layer was put at the interface by hand. The potentials have no explicit long-range electrostatics. PET-MAD's energies favour large dipoles more than r²SCAN's do, so it probably exaggerates differences between layers. The slab's free faces can set its gap. The melt's height is fixed by an assumed volume for each oxide, which the added thickness mostly repeats.", "note": "This is one small glass. Its step scatters from glass to glass by 0.6 to 1.2 V, depending on the layer, so only the mean of many is a prediction. A state's shares are as our DFT code divides it among the atoms, and another division would give other shares.", "caution": "Some of these results are doubtful; see the notes after them.", "zero_of_the_shifts": "The blank only adds HfO₂ to HfO₂, which should shift nothing, yet its vacuum step lies 0.26 ± 0.05 V from that of the stack with no layer, for an unknown cause. So the zero of these shifts is unsure by about that much, and those from the blank were mostly more negative than the measured ones.", "threshold_shift_of_all_cells_V": {"mean": -0.403, "standard_error": 0.076, "cells": 128, "mean_from_the_stack_with_no_layer": -0.138}, "r2SCAN": {"vacuum_step_hafnia_less_silica_eV": -2.693, "slab_gap_eV": 3.073, "highest_filled_state_shares": {"O": 0.96, "Si": 0.03, "Hf": 0.0, "La": 0.0, "Dy": 0.01}, "lowest_empty_state_shares": {"O": 0.38, "Si": 0.0, "Hf": 0.6, "La": 0.01, "Dy": 0.01}, "threshold_shift_V": 1.31, "largest_force_left_eV_per_angstrom": 0.104, "dopants": {"Dy": {"effective_coordination_number": 4.68, "oxygen_bond_angstrom": 2.237, "share_of_its_oxygens_on_Si": 0.54, "share_of_its_oxygens_on_Hf": 0.5}, "La": {"effective_coordination_number": 6.04, "oxygen_bond_angstrom": 2.435, "share_of_its_oxygens_on_Si": 0.27, "share_of_its_oxygens_on_Hf": 0.73}}, "Si_O_Si_bridges": 41, "oxygens_on_one_Si": 14, "O_O_bonds": 0}, "structure_from_the_learned_potentials": {"cell_angstrom": [10.5, 10.5, 29.0], "elements": "O O O O O O O O Si O Si O O O Si O Si O O Si O Si O O Si Si Si O O O Si O O O Si O Si O O O Si O O O O O O O O Si Si Si Si O Si O O O O Si O O Si O Si O Si O O O Si Si Hf O O Hf Hf O O O O Hf O O O O O Hf O Hf O O O O Hf O O Hf O Hf O Hf O O O O O O Hf O O O O Hf Hf Hf O Hf O O Hf O O O Hf O Hf O O O Hf Hf O O Hf O Hf O O O Hf O Hf O La Dy O O La O Dy O Dy O O O O Dy Dy O Dy O O O", "tags": "00101010110110110010100000011110010101010110100010100010111100111010101121212222121221211112112121121212221122221211212211212212212211211112121111111111111111111111", "positions_angstrom": [[5.346, 7.885, 5.338], [6.791, 5.822, 5.739], [6.296, 2.904, 11.402], [0.037, 2.566, 6.554], [6.251, 6.914, 11.833], [3.437, 4.273, 7.973], [8.728, 7.277, 11.052], [1.665, 0.792, 5.586], [3.785, 10.113, 14.647], [10.309, 2.864, 11.392], [1.586, 2.216, 6.348], [7.338, 5.332, 9.737], [4.419, 1.046, 11.747], [2.336, 8.826, 7.084], [7.222, 10.218, 9.17], [1.768, 3.517, 9.772], [7.77, 0.373, 6.187], [4.191, 5.452, 5.714], [7.937, 4.959, 12.16], [1.474, 7.513, 7.561], [5.795, 4.279, 13.595], [8.383, 5.905, 6.008], [7.542, 0.557, 7.782], [5.347, 9.317, 7.534], [9.937, 8.491, 5.798], [5.214, 8.133, 8.649], [2.143, 9.734, 5.723], [2.434, 7.552, 11.774], [5.385, 10.071, 14.531], [4.211, 7.778, 9.801], [0.817, 2.133, 12.421], [5.153, 6.782, 7.734], [8.458, 3.424, 7.873], [0.759, 5.294, 11.6], [2.932, 2.97, 8.788], [6.259, 0.743, 9.946], [5.375, 6.476, 6.137], [7.696, 9.41, 12.406], [8.534, 5.994, 7.633], [2.855, 9.738, 10.491], [9.028, 3.075, 6.376], [8.042, 2.828, 13.494], [9.925, 4.706, 9.492], [8.937, 9.77, 5.888], [0.155, 1.239, 13.632], [9.098, 7.178, 5.261], [3.725, 9.862, 5.282], [1.899, 6.135, 6.781], [8.632, 9.913, 9.936], [8.52, 4.809, 8.744], [8.734, 8.942, 11.231], [2.922, 4.879, 6.542], [5.168, 9.394, 5.906], [10.449, 7.977, 7.253], [8.371, 2.647, 15.068], [0.84, 8.941, 5.019], [6.613, 8.674, 9.344], [1.73, 1.189, 11.485], [1.768, 3.136, 13.26], [0.475, 4.127, 10.577], [6.382, 10.398, 5.473], [2.355, 1.893, 7.734], [2.999, 0.266, 11.722], [4.248, 2.437, 9.583], [6.968, 3.735, 12.647], [8.192, 1.866, 5.679], [5.321, 1.841, 10.654], [2.261, 3.598, 5.75], [1.702, 7.523, 9.181], [8.988, 4.465, 5.524], [2.734, 8.118, 10.331], [7.477, 6.16, 11.152], [3.857, 2.294, 23.556], [10.173, 9.134, 11.949], [2.568, 4.047, 23.926], [4.256, 7.66, 17.032], [1.192, 4.046, 22.456], [0.069, 9.297, 22.159], [7.849, 5.79, 21.965], [7.844, 9.291, 21.965], [3.97, 2.347, 17.898], [3.854, 9.294, 23.556], [6.462, 4.088, 20.349], [5.322, 5.795, 22.158], [5.008, 7.544, 23.977], [1.134, 4.925, 18.599], [2.596, 9.295, 21.973], [8.094, 5.713, 19.782], [7.978, 8.346, 14.891], [10.073, 3.802, 17.716], [5.845, 8.773, 17.481], [7.814, 7.543, 23.917], [6.4, 0.814, 20.442], [3.366, 8.64, 15.309], [1.191, 7.547, 22.458], [9.136, 7.361, 19.592], [2.563, 0.545, 23.927], [2.826, 9.097, 19.818], [1.375, 7.717, 20.171], [3.859, 5.794, 23.554], [8.163, 9.766, 17.574], [6.443, 4.046, 22.451], [6.736, 5.88, 18.327], [10.254, 7.547, 23.981], [5.01, 4.045, 23.978], [2.566, 7.547, 23.929], [1.386, 2.638, 17.528], [4.299, 5.651, 17.668], [9.102, 9.294, 23.549], [2.599, 5.798, 21.972], [0.072, 2.297, 22.16], [5.318, 9.297, 22.161], [8.997, 0.365, 19.92], [9.104, 2.296, 23.549], [2.588, 0.844, 17.793], [9.955, 0.044, 18.14], [5.005, 0.546, 23.98], [4.924, 2.231, 19.734], [7.812, 0.547, 23.914], [10.252, 0.546, 23.978], [1.381, 8.706, 16.097], [6.502, 2.132, 18.469], [7.815, 4.048, 23.926], [8.402, 1.013, 15.293], [6.435, 0.546, 22.448], [7.846, 2.304, 21.965], [0.42, 6.886, 18.556], [0.075, 5.798, 22.165], [10.257, 4.044, 23.98], [1.264, 0.029, 19.254], [1.189, 0.546, 22.456], [9.104, 5.794, 23.551], [9.358, 5.732, 17.582], [4.104, 7.605, 19.351], [6.438, 7.546, 22.448], [6.506, 7.158, 20.421], [5.092, 5.79, 19.6], [3.783, 0.511, 19.633], [3.028, 9.347, 17.727], [2.597, 2.292, 21.974], [2.882, 4.143, 17.836], [5.32, 2.297, 22.16], [8.058, 2.134, 19.773], [3.912, 4.093, 19.73], [7.164, 9.243, 19.625], [5.314, 4.586, 15.568], [9.227, 1.968, 18.0], [10.371, 8.518, 17.478], [6.477, 0.68, 16.475], [5.625, 6.835, 15.618], [1.491, 2.384, 15.147], [3.31, 0.805, 15.688], [0.529, 7.141, 12.456], [7.046, 3.137, 15.912], [1.988, 7.058, 17.108], [0.393, 8.301, 14.495], [2.962, 10.16, 13.258], [7.721, 7.533, 16.779], [9.351, 9.934, 13.909], [0.889, 0.221, 16.544], [6.268, 8.145, 13.581], [3.15, 4.0, 15.876], [9.13, 3.935, 19.618], [9.772, 3.33, 15.679]]}, "structure_after_r2SCAN": {"cell_angstrom": [10.5, 10.5, 29.0], "elements": "O O O O O O O O Si O Si O O O Si O Si O O Si O Si O O Si Si Si O O O Si O O O Si O Si O O O Si O O O O O O O O Si Si Si Si O Si O O O O Si O O Si O Si O Si O O O Si Si Hf O O Hf Hf O O O O Hf O O O O O Hf O Hf O O O O Hf O O Hf O Hf O Hf O O O O O O Hf O O O O Hf Hf Hf O Hf O O Hf O O O Hf O Hf O O O Hf Hf O O Hf O Hf O O O Hf O Hf O La Dy O O La O Dy O Dy O O O O Dy Dy O Dy O O O", "tags": "00101010110110110010100000011110010101010110100010100010111100111010101121212222121221211112112121121212221122221211212211212212212211211112121111111111111111111111", "positions_angstrom": [[5.346, 7.885, 5.338], [6.791, 5.822, 5.739], [6.109, 2.766, 11.504], [0.037, 2.566, 6.554], [6.07, 6.719, 11.708], [3.437, 4.273, 7.973], [8.58, 7.125, 11.0], [1.665, 0.792, 5.586], [3.392, 9.668, 14.685], [10.164, 2.742, 11.319], [1.586, 2.216, 6.348], [7.272, 5.187, 9.702], [4.281, 0.838, 11.742], [2.336, 8.826, 7.084], [7.197, 10.207, 9.163], [1.728, 3.459, 9.765], [7.77, 0.373, 6.187], [4.191, 5.452, 5.714], [7.77, 4.822, 12.178], [1.474, 7.513, 7.561], [5.639, 4.205, 13.664], [8.383, 5.905, 6.008], [7.542, 0.557, 7.782], [5.347, 9.317, 7.534], [9.937, 8.491, 5.798], [5.214, 8.133, 8.649], [2.143, 9.734, 5.723], [2.424, 7.406, 11.751], [4.999, 9.627, 14.588], [4.185, 7.876, 9.802], [0.534, 1.98, 12.454], [5.153, 6.782, 7.734], [8.458, 3.424, 7.873], [0.725, 5.096, 11.679], [2.932, 2.97, 8.788], [6.176, 0.672, 9.947], [5.375, 6.476, 6.137], [7.509, 9.142, 12.413], [8.534, 5.994, 7.633], [2.584, 9.655, 10.507], [9.028, 3.075, 6.376], [7.835, 2.696, 13.561], [9.908, 4.723, 9.527], [8.937, 9.77, 5.888], [-0.169, 0.956, 13.555], [9.098, 7.178, 5.261], [3.725, 9.862, 5.282], [1.899, 6.135, 6.781], [8.559, 9.886, 10.015], [8.52, 4.809, 8.744], [8.58, 8.781, 11.211], [2.922, 4.879, 6.542], [5.168, 9.394, 5.906], [10.449, 7.977, 7.253], [8.004, 2.275, 15.102], [0.84, 8.941, 5.019], [6.626, 8.637, 9.326], [1.622, 1.164, 11.584], [1.34, 2.963, 13.452], [0.42, 4.01, 10.574], [6.382, 10.398, 5.473], [2.355, 1.893, 7.734], [2.814, 0.14, 11.755], [4.184, 2.388, 9.631], [6.79, 3.626, 12.705], [8.192, 1.866, 5.679], [5.194, 1.703, 10.694], [2.261, 3.598, 5.75], [1.679, 7.436, 9.175], [8.988, 4.465, 5.524], [2.678, 8.045, 10.324], [7.352, 5.994, 11.115], [3.4, 1.658, 23.594], [10.001, 8.94, 11.978], [2.11, 3.411, 23.964], [3.837, 7.155, 17.053], [0.734, 3.409, 22.494], [-0.388, 8.66, 22.197], [7.392, 5.153, 22.003], [7.386, 8.654, 22.003], [3.565, 1.77, 17.955], [3.396, 8.658, 23.594], [6.03, 3.413, 20.384], [4.865, 5.158, 22.196], [4.55, 6.908, 24.015], [0.741, 4.381, 18.613], [2.138, 8.658, 22.011], [7.675, 5.128, 19.775], [7.602, 8.019, 14.913], [9.678, 3.22, 17.83], [5.414, 8.264, 17.541], [7.356, 6.906, 23.955], [5.951, 0.203, 20.481], [2.944, 8.183, 15.297], [0.733, 6.91, 22.496], [8.686, 6.806, 19.656], [2.105, -0.092, 23.966], [2.377, 8.526, 19.857], [0.94, 7.115, 20.196], [3.402, 5.158, 23.592], [7.736, 9.222, 17.592], [5.985, 3.409, 22.489], [6.29, 5.284, 18.347], [9.797, 6.91, 24.019], [4.552, 3.408, 24.016], [2.108, 6.911, 23.967], [0.992, 2.082, 17.599], [3.852, 5.141, 17.686], [8.645, 8.658, 23.587], [2.142, 5.162, 22.01], [-0.386, 1.66, 22.198], [4.861, 8.66, 22.199], [8.557, -0.241, 19.974], [8.646, 1.659, 23.587], [2.165, 0.298, 17.848], [9.528, -0.541, 18.206], [4.548, -0.091, 24.018], [4.51, 1.648, 19.759], [7.355, -0.09, 23.952], [9.795, -0.091, 24.016], [0.97, 8.188, 16.16], [6.097, 1.5, 18.493], [7.358, 3.411, 23.964], [8.028, 0.635, 15.21], [5.978, -0.09, 22.486], [7.388, 1.667, 22.004], [-0.02, 6.325, 18.578], [-0.383, 5.161, 22.203], [9.799, 3.407, 24.018], [0.822, -0.562, 19.318], [0.731, -0.091, 22.494], [8.646, 5.157, 23.59], [8.902, 5.131, 17.747], [3.694, 7.063, 19.398], [5.98, 6.91, 22.486], [6.076, 6.525, 20.46], [4.654, 5.234, 19.601], [3.326, -0.062, 19.694], [2.575, 8.793, 17.756], [2.14, 1.656, 22.012], [2.496, 3.578, 17.869], [4.862, 1.66, 22.198], [7.626, 1.538, 19.823], [3.502, 3.531, 19.75], [6.72, 8.636, 19.649], [4.953, 4.148, 15.608], [8.814, 1.377, 18.058], [9.919, 7.94, 17.492], [6.155, 0.178, 16.468], [5.26, 6.385, 15.712], [1.112, 1.923, 15.203], [2.879, 0.292, 15.776], [0.491, 6.995, 12.407], [6.642, 2.677, 15.93], [1.56, 6.519, 17.128], [0.073, 7.908, 14.481], [2.701, 9.937, 13.254], [7.243, 7.073, 16.734], [9.116, 9.591, 13.94], [0.43, -0.322, 16.594], [6.008, 7.87, 13.483], [2.812, 3.426, 15.931], [8.711, 3.327, 19.713], [9.396, 2.868, 15.805]]}, "notes_on_the_results": {"known_limit": "Where our DFT code holds a lanthanide's 4f shell in the core, it uses pslibrary's PAW files with an added f projector. That projector was set by agreement with VASP, so a repeat in VASP isn't wholly independent. "}, "run_times": ["melt and quench of 2 cells with the learned potential PET-MAD, 64 runs (164 atoms): 2,496 to 7,906 s each on 4 vCPUs (AMD EPYC, Intel Xeon).", "r²SCAN relaxation in our DFT code, 128 runs (164 atoms): 144 to 1,318 s each on 16 vCPUs (AMD EPYC, Intel Xeon).", "HSE06 single point in our DFT code, 4 runs (164 atoms): 440 to 667 s each on 16 vCPUs (AMD EPYC)."]}